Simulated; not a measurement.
{"formula": "MgMn2(BO3)2", "space_group": "R3", "property": "relaxed structure and formation energy", "method": {"name": "r²SCAN+U (U = 1.7 eV on Mn)", "program": "dft", "known_error": "On oxides and halides with a U in our tests, it missed measured formation enthalpies by 0.03 eV per atom and volumes by 1% on average. Its competing phases and elements may have used any of our builds. Put on one zero, their energies agreed within 0.13 meV per atom in nine of ten, but about one magnetic run in fifty ended in another state."}, "notes": ["A learned potential took the relaxation's first steps, and DFT finished it. No distortion of lower symmetry was looked for, except any that an order of spins or orbitals brings, so the crystal may be unstable against one.", "The hull is built from a list of measured and predicted phases of these elements, in the same method. Most of those were relaxed by a learned potential and then loosely by DFT, which in a few left the potential's cell as it was.", "The energies of the metals with a U, and of O₂, F₂ and Cl₂, each have a shift that is fitted to measured formation enthalpies.", "A label such as Mn1 counts that element's sites, in the structure's order.", "The formation energy is relative to hcp Mg, Mn's fitted energy, α-rhombohedral B and O₂'s fitted energy.", "In our tests on oxides of divalent Mn or Ni, the gap in r²SCAN with a U was mostly too narrow, by up to 1.8 eV.", "r²SCAN+U can choose the wrong magnetic order, or give one to a crystal that really has none."], "caution": "Some of these results are doubtful; see the notes after them.", "structure": {"cell": {"a": 4.849, "c": 16.235}, "sites": [["Mg", "3a", 0, 0, 0], ["Mn", "3a", 0, 0, 0.1891], ["Mn", "3a", 0, 0, 0.3767], ["B", "3a", 0, 0, 0.6059], ["B", "3a", 0, 0, 0.766], ["O", "9b", 0.0288, 0.6236, 0.4301], ["O", "9b", 0.0553, 0.373, 0.2746]], "relaxed_in": "r²SCAN+U (U = 1.7 eV on Mn)", "before_relaxation": {"source": "a calculated one from the Materials Project", "space_group": "P1", "cell": {"a": 5.022, "b": 5.074, "c": 5.889, "alpha": 85.88, "beta": 72.51, "gamma": 60.37}, "sites": [["Mg", "1a", 0, 0, 0], ["Mn", "1a", 0.0946, 0.4197, 0.6533], ["Mn", "1a", 0.5488, 0.7095, 0.324], ["B", "1a", 0.3021, 0.3608, 0.0889], ["B", "1a", 0.7864, 0.0596, 0.5799], ["O", "1a", 0.0374, 0.3719, 0.038], ["O", "1a", 0.0555, 0.0229, 0.6398], ["O", "1a", 0.3001, 0.6307, 0.1116], ["O", "1a", 0.5484, 0.0846, 0.1158], ["O", "1a", 0.5612, 0.3438, 0.5459], ["O", "1a", 0.7601, 0.8061, 0.5581]]}}, "values": {"formation_energy_eV_per_atom": -2.524, "energy_above_hull_meV_per_atom": 37, "band_gap_eV": 3.46, "gap_is_direct": false, "least_direct_gap_eV": 3.75, "density_g_per_cm3": 3.8, "volume_Å3_per_atom": 10.02, "magnetic_order": "ferrimagnetic", "kind_of_order_is_decided_in_this_method": true, "net_moment_μB_per_formula_unit": 0.0, "dimensions_of_bonding": 3, "is_polar": true, "nearest_neighbours_Å": {"B–O": 1.38, "Mg–O": 2.03, "Mn–O": 2.09}, "neighbours": {"Mg": "6 O (3 at 2.03 and 3 at 2.25 Å) [MgO₆ octahedron, uneven bonds, angles 77 to 100°]", "Mn1": "6 O (3 at 2.19 and 3 at 2.20 Å) [MnO₆ octahedron, angles 79 to 100°]", "Mn2": "6 O (3 at 2.09 and 3 at 2.37 Å) [MnO₆ octahedron, uneven bonds, angles 76 to 104°]", "B1 and B2": "3 O at 1.38 to 1.39 Å", "O1 and O2": "1 B at 1.38 to 1.39 Å, 2 Mn at 2.09 to 2.37 Å and 1 Mg at 2.03 to 2.25 Å"}, "shortest_distances_of_other_pairs_Å": {"Mg–Mn": 2.89, "Mn–Mn": 3.05}, "lowest_mixture_of_other_formulas": [{"formula": "Mn3(BO3)2", "space_group": "Pnnm", "share_of_atoms": 0.667, "formation_energy_eV_per_atom": -2.359}, {"formula": "Mg3(BO3)2", "space_group": "Pnnm", "share_of_atoms": 0.333, "formation_energy_eV_per_atom": -2.965, "structure_is_from": "the Materials Project"}], "energy_above_that_mixture_meV_per_atom": 37}, "notes_on_the_results": {"notes": ["The crystal's relaxation moved far from the starting structure.", "The crystal's relaxation began in space group P1 with 11 atoms in the primitive cell, and ended within 0.03 Å of the higher symmetry of space group R3.", "Through its 6 O, Mg shares a face with 1 Mn, edges with 3 Mn, and corners with 3 Mn and 6 B. Through its 6 O, Mn1 shares faces with 1 Mg and 1 Mn, and corners with 3 Mg, 3 Mn (Mn–O–Mn 117°) and 6 B. Through its 6 O, Mn2 shares a face with 1 Mn, edges with 3 Mg, and corners with 3 Mn (Mn–O–Mn 117°) and 6 B. Through its 3 O, each B shares corners with 3 Mg and 6 Mn.", "No other structure of this formula was found to lie lower.", "Occupations of the d shells' natural orbitals, out of 1 for each spin, with U = 1.7 eV on Mn: Mn2, majority 1.00 × 3, 0.99 × 2 and minority 0.09 × 2, 0.03 × 3; Mn1, majority 1.00 × 3, 0.99 × 2 and minority 0.09 × 2, 0.03, 0.02 × 2.", "The band gap runs from the top of the valence bands at a point near k = (0, 0, 0.28) in the spin of the negative moments to the bottom of the conduction bands at Γ in the other. At their nearest, the two edges' k-points lie 0.11 Å⁻¹ apart. The least direct gap within one spin lies at Γ. Here k is in the reciprocal axes of the conventional cell."]}, "run_times": {"relaxation_and_ground_state": ["The learned potential PET-OMat, first guess at the structure, which DFT may not use (11 atoms): 10 s on 4 vCPUs (AMD EPYC).", "r²SCAN+U single point, 7 runs (spin-polarised): from 8 s (11 atoms, 98 k-points, light settings) to 20 s (11 atoms, 80 k-points) on 4 vCPUs (AMD EPYC), summing to 76 s.", "r²SCAN+U single point, 13 runs (spin-polarised): from 8 s (22 atoms, 54 k-points, light settings) to 22 s (22 atoms, 140 k-points, light settings) on 16 vCPUs (AMD EPYC), summing to 2.6 min.", "r²SCAN+U relaxation, 7 runs (spin-polarised): from 12 s (11 atoms, 80 k-points, 3 steps) to 28 s (11 atoms, 360 k-points, 2 steps) on 16 vCPUs, summing to 2.0 min.", "r²SCAN+U single point with band energies, 2 runs (11 atoms, 360 k-points, spin-polarised): 21 s (bands at 22 k-points) and 41 s (bands at 341 k-points) on 16 vCPUs (AMD EPYC).", "Together these used 97 vCPU-minutes."]}}